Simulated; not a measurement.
{"formula": "YRhPdZn", "space_group": "F-43m", "property": "optical response and colour of a metal", "method": {"name": "r²SCAN", "program": "dft", "known_error": "In our tests on 21 metals, its reflectance near 633 nm missed the measured one by 4 percentage points in the median, but by 19 to 28 in copper, TiN and AuAl₂, and in an earlier test by 38 in VN."}, "notes": ["The spectrum is that of independent particles, without local fields or spin–orbit coupling. The free electrons' damping isn't calculated, but taken as 0.1 eV. The transitions between bands are smeared by 0.1 eV, and their lifetimes, which would smooth peaks and dips, are left out.", "A reflectance is a flat surface's at normal incidence, and the colour is that of its mirror reflection in daylight. They and ε are means over polarisations. The film is free-standing and has that mean ε, and the sunlight is AM1.5G. The sphere is far smaller than the wavelength, and a value for a range is a mean over photon energy.", "The lowest plasmon is taken as the first energy at which ε₁ rises through zero with an ε₂ under 2, or under 5 if that zero is sharp. The strongest peak of energy loss can lie far higher. Over 8 eV ε₁ often grazes zero, so the plasmon can be many eV wide, and another zero could have counted. Its energy hasn't been tested against measurement."], "values": {"unscreened_plasma_energy_of_free_electrons_eV": 4.45, "lowest_plasmon_eV": 13.17, "interband_onset_eV": null, "reflectance_percent": {"450 nm": 47, "550 nm": 54, "633 nm": 59, "650 nm": 59}, "permittivity_at_633_nm": {"ε1": -6.2, "ε2": 17}, "interband_ε2": {"0.5 eV": 96, "0.75 eV": 37, "1 eV": 26, "1.25 eV": 24, "1.5 eV": 20, "2 eV": 16, "3 eV": 9.4, "5 eV": 6.3}, "plasmonic_quality_−ε1/ε2_at_633_nm": 0.37, "colour_CIELAB": {"L*": 79, "a*": 1, "b*": 7, "C*": 7}, "sunlight_absorbed_by_an_opaque_piece_percent": 38, "daylight_through_a_10_nm_film_percent": 31, "absorption_of_a_small_sphere_in_water_um2_per_um3": {"400 to 700 nm": 22, "700 to 1350 nm": 6.0}, "mean_interband_ε2_from_800_to_2500_nm": 33}, "structure": {"cell": {"a": 6.476}, "sites": [["Y", "4a", 0, 0, 0], ["Rh", "4c", 0.25, 0.25, 0.25], ["Pd", "4d", 0.75, 0.75, 0.75], ["Zn", "4b", 0.5, 0.5, 0.5]], "relaxed_in": "r²SCAN", "starting_structure": "a calculated one from the Alexandria database"}, "ground_state": {"method": "r²SCAN", "program": "dft", "energy_above_hull_meV_per_atom": 71, "magnetic_order": "none"}, "notes_on_the_results": {"notes": ["The mean ε₁ first rises through zero at 3.31 eV, but with an ε₂ of 8.5 that is too damped to count as a plasmon. The lowest zero that is sharp, or has little loss, is the plasmon at 13.17 eV.", "Up to 8 eV, the mean ε₂ of the transitions between bands has a local peak of 8.1 at 5.7 eV. It is already over 1 at 0.3 eV, the lowest energy that is looked at, so no onset is given. A clear window, in which it stays under 1 just above the plasmon, is looked for only where the plasmon lies under 5 eV.", "The absorption of a small sphere of it in water has no strong, clear peak between 0.5 and 5 eV, but rises to 61 μm² per μm³ by 5 eV. The sphere's plasmon needs ε₁ near −3.5 and a small ε₂."]}, "run_times": {"this_property": ["r²SCAN single point with independent-particle optics (4 atoms, 1,024 k-points, 66 bands, k·p interpolation between the k-points): 32 s on 4 vCPUs (Intel Xeon)."]}}